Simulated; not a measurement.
{"formula": "Sc5Co4Ru", "space_group": "P4/mmm", "property": "Bader charges", "method": {"name": "r²SCAN, with Bader's analysis of the density", "program": "our DFT code", "known_error": "In our tests on over 100 crystals, our DFT code's and VASP's mean charges of an element differed by 0.01 e in the median, and by about 0.3 e at most, in perchlorates, where our DFT code's match a calculation with all the electrons."}, "notes": ["A Bader charge is not an oxidation state: in a salt it's usually smaller, and in an alloy it also counts how the atoms share the space.", "Our own script averages the atoms' charges, and gives any maximum of the density on a bond between two like atoms of a non-metal or metalloid to those atoms.", "Electrons between the atoms, as in an electride, count as an atom's unless the density has a maximum there.", "The remaining notes are on the crystal's structure and ground state.", "r²SCAN puts the magnetic metals Cr, Fe and Co too low in energy beside many of their compounds, so one that has been made can seem unstable, most of all where that element is among its competing phases.", "r²SCAN can give a metal moments that are too large, or that the real one lacks, and can choose the wrong order."], "structure": {"cell": {"a": 3.176, "c": 15.552}, "sites": [["Sc", "1a", 0, 0, 0], ["Sc", "2g", 0, 0, 0.199], ["Sc", "2g", 0, 0, 0.3988], ["Co", "2h", 0.5, 0.5, 0.0985], ["Co", "2h", 0.5, 0.5, 0.2955], ["Ru", "1d", 0.5, 0.5, 0.5]], "relaxed_in": "r²SCAN", "starting_structure": "a calculated one from the Alexandria database"}, "values": {"mean_charges_e": {"Sc": 1.43, "Co": -1.38, "Ru": -1.65}, "mean_basin_volumes_Å3": {"Sc": 10.6, "Co": 20.2, "Ru": 23.0}}, "ground_state": {"method": "r²SCAN", "program": "our DFT code", "energy_above_hull_meV_per_atom": 3, "magnetic_order": "antiferromagnetic"}, "run_times": {"this_property": ["Our DFT code, r²SCAN single point with Bader charges (10 atoms, 576 k-points, spin-polarised): 59 s on 16 vCPUs (AMD EPYC)."]}}